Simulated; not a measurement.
{"formula": "Cu2RuO5", "space_group": "P4mm", "property": "altermagnetism and spin splitting", "method": {"name": "r²SCAN+rVV10", "program": "dft", "known_error": "Its classing of a given order agreed with a second analysis for all 137 antiferromagnets in our tests, and r²SCAN overstated the largest splitting by 40% in the one metal that we set against photoemission (Yang et al., arXiv:2405.12575)."}, "notes": ["These values belong to the calculated collinear order, which may well not be the real one, and another order would have others.", "In the calculated order, spins are opposed in all of the Cu–Cu pairs at 3.80 Å and in none at 4.87 Å. The real crystal's pattern can be another.", "A mean splitting is over a k-mesh with points where symmetry allows no splitting, which in our tests made it typically 5% too low, and can hide most of a small one.", "The remaining notes are on the crystal's structure and ground state.", "r²SCAN binds monovalent Cu in oxides too weakly against divalent Cu and the metal, by about 0.1 eV for each Cu atom in our test against measurement. So it makes Cu₂O unstable against CuO and Cu, though the real one is stable.", "Without a U, the gap in r²SCAN+rVV10 of a compound with moments on an open d shell can be several times too narrow.", "r²SCAN+rVV10 can choose the wrong magnetic order, or give one to a crystal that really has none."], "caution": "Some of these results are doubtful; see the notes after them.", "values": {"is_altermagnet": true, "largest_spin_moment_within_a_sphere_μB": 0.55, "wave_type": "d", "mean_splitting_in_the_top_1_eV_of_filled_states_eV": 0.062, "mean_splitting_in_the_bottom_1_eV_of_empty_states_eV": 0.12, "largest_splitting_in_those_filled_states_eV": 0.355, "is_clearly_below_other_sorts_of_order": false, "best_other_order_less_best_altermagnet_meV_per_magnetic_atom": -0.1}, "structure": {"cell": {"a": 5.375, "c": 4.867}, "sites": [["Cu", "2c", 0.5, 0, 0], ["Ru", "1a", 0, 0, 0.1896], ["O", "1a", 0, 0, 0.5296], ["O", "4d", 0.2285, 0.2285, 0.0364]], "relaxed_in": "r²SCAN+rVV10", "starting_structure": "a calculated one from the Alexandria database"}, "ground_state": {"method": "r²SCAN+rVV10", "program": "dft", "energy_above_hull_meV_per_atom": 179, "magnetic_order": "antiferromagnetic"}, "notes_on_the_results": {"notes": ["It is an altermagnet, of d-wave type. No translation or inversion takes one spin's atoms to the other's, but a fourfold rotation does. So the two spins' bands are split, with a sign that changes across two surfaces through Γ. Of the orders that were searched, the best that isn't an altermagnet lies within 1 meV per Cu of it, which is too close to rank. That compares the best order of each sort on the structure and k-points of the search's rougher runs, and so leaves out what each gains by relaxing. An order that alternates from cell to cell is no altermagnet. For each of the 5 distinct ways to double the cell, the one that is most like this order was also run, with no atom moved from this order's own relaxed structure. The lowest of those, which alternates across the (001) planes, lies within 1 meV per Cu of it, which is too close to rank. The energy that is given for the best other order counts the lowest of the doubled cells too.", "The splittings leave out spin–orbit coupling, and are between each band and the same band of the other spin at its k-point. The largest splitting found in the top 1 eV of the filled states is 0.36 eV, between −0.36 and 0.00 eV from the valence top, at X. Bands are paired in order of energy, which understates a splitting where they cross.", "The remaining notes are on the crystal's structure and ground state.", "The crystal's relaxation began in space group Cm with 8 atoms in the primitive cell, and ended within 0.03 Å of the higher symmetry of space group P4mm."]}, "run_times": {"this_property": ["r²SCAN+rVV10 single point, 6 runs (spin-polarised): from 10 s (8 atoms, 128 k-points) to 23 s (16 atoms, 4×4×4 k-mesh) on 16 vCPUs (AMD EPYC), summing to 1.8 min."]}}